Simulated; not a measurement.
{"formula": "SrAgGa2Ge", "space_group": "Imm2", "property": "plasma frequency and Fermi velocity", "method": {"name": "r²SCAN", "program": "The DFT code and BoltzTraP2 26.3.1", "known_error": "In our tests on 28 metals, its plasma frequencies missed the measured ones by 13% in the median and were mostly too high, most of all in the magnets Fe and FeSn, at 1.7 and 2.6 times the measured."}, "notes": ["BoltzTraP2 interpolated the bands from 322 irreducible k-points. The sums over the Fermi surface are at 300 K, without spin–orbit coupling. The plasma frequency is Drude's, unscreened. All electrons are taken to have one mean free path λ, which isn't calculated. Correlations that make electrons heavier are left out."], "values": {"plasma_frequency_eV": 4.48, "rms_fermi_velocity_1e5_m_per_s": 8.35, "resistivity_times_mean_free_path_1e-16_ohm_m2": 21.6, "lowest_plasma_frequency_eV": 3.59, "highest_plasma_frequency_eV": 5.21, "resistivity_times_mean_free_path_along_best_axis_1e-16_ohm_m2": 16.3, "resistivity_times_mean_free_path_along_worst_axis_1e-16_ohm_m2": 30.3}, "structure": {"cell": {"a": 4.331, "b": 4.443, "c": 11.023}, "sites": [["Sr", "2a", 0, 0, 0], ["Ag", "2b", 0, 0.5, 0.2516], ["Ga", "2a", 0, 0, 0.6178], ["Ga", "2b", 0, 0.5, 0.748], ["Ge", "2a", 0, 0, 0.3887]], "relaxed_in": "r²SCAN", "starting_structure": "a calculated one from the Alexandria database"}, "ground_state": {"method": "r²SCAN", "program": "dft", "energy_above_hull_meV_per_atom": 5, "magnetic_order": "none"}, "notes_on_the_results": {"notes": ["The plasma frequency is 5.21 eV along a, 4.49 along b and 3.59 along c, with a root mean square of 4.48. On their own k-mesh, these sums have 0.23 states per eV and atom at the Fermi level.", "The resistivity times λ is 16.3 × 10⁻¹⁶ Ω m² along a, 22.6 along b and 30.3 along c, with a harmonic mean of 21.6."]}, "run_times": {"this_property": ["r²SCAN single point with band energies, 3 runs (5 atoms, 400 k-points): from 21 s (bands at 152 k-points) to 36 s (bands at 322 k-points) on 4 vCPUs (AMD EPYC), summing to 92 s.", "BoltzTraP2, band interpolation and Boltzmann transport, 2 runs (5 atoms, 3 bands): 7 s (322 irreducible k-points) and 8 s (152 irreducible k-points) on 4 vCPUs (AMD EPYC).", "Together these used 7.1 vCPU-minutes."]}}